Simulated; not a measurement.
{"formula": "NbMn2", "space_group": "P6_3/mmc", "property": "relaxed structure and ground state", "method": {"name": "rev-vdW-DF2", "program": "VASP 6.6.1", "in_general": "The crystal is relaxed with density functional theory in VASP, a plane-wave PAW code, using rev-vdW-DF2, a nonlocal van der Waals functional, with spin. DFT starts from a learned potential's guess (PET-MAD or PET-OMat) where that lies near the starting structure, and from the starting structure too where the guess goes far. A few collinear magnetic orders are tried wherever a moment survives, and the relaxation keeps the starting symmetry unless such an order lowers it. All this is at 0 K, for perfectly ordered crystals, without zero-point energy, spin–orbit coupling or a Hubbard U. VASP gives the energies, forces and stresses, and our own optimiser moves the atoms and the cell, with the stress corrected for the finite cutoff.", "caveats": ["This functional's exchange is a GGA's, which makes a magnetic insulator's gap far too narrow, or closes it. In our test rev-vdW-DF2 gave NiCl₂ 1.0 eV, where HSE06 gave 4.2."]}, "notes": ["This functional's exchange is a GGA's, which makes a magnetic insulator's gap far too narrow, or closes it. In our test rev-vdW-DF2 gave NiCl₂ 1.0 eV, where HSE06 gave 4.2."], "values": {"volume_Å3_per_atom": 12.97, "density_g_per_cm3": 8.66, "formation_energy_eV_per_atom": -0.192, "band_gap_eV": 0.0, "magnetic_order": "antiferromagnetic", "net_spin_moment_μB_per_formula_unit": 0.0, "largest_atomic_spin_moment_μB": 0.65}, "structure": {"cell": {"a": 4.782, "c": 7.858}, "sites": [["Nb", "4f", "1/3", "2/3", 0.0629], ["Mn", "2a", 0, 0, 0], ["Mn", "6h", 0.8286, 0.6572, 0.25]], "relaxed_in": "rev-vdW-DF2", "starting_structure": "a calculated one from the Materials Project", "before_relaxation": {"space_group": "P6_3/mmc", "cell": {"a": 5.088, "c": 7.937}, "sites": [["Nb", "4f", "1/3", "2/3", 0.0601], ["Mn", "2a", 0, 0, 0], ["Mn", "6h", 0.8302, 0.6604, 0.25]]}}, "notes_on_the_results": {"notes": ["Relaxed NbMn₂: space group P6_3/mmc, 12 atoms in the primitive cell, 12.97 Å³ per atom, 8.66 g/cm³", "Neighbours: Nb has 12 Mn (6 at 2.80 and 6 at 2.81 Å) and 4 Nb (3 at 2.93 and 1 at 2.94 Å). Mn1 has 6 Mn at 2.42 Å and 6 Nb at 2.80 Å [icosahedron]. Mn2 has 6 Mn (2 at 2.32, 2 at 2.42 and 2 at 2.46 Å) and 6 Nb (2 at 2.80 and 4 at 2.81 Å) [icosahedron].", "Formation energy: −0.192 eV per atom, from bcc Nb (space group Im-3m) and antiferromagnetic γ-Mn (space group I4/mmm, not its usual form).", "Magnetism: undecided, since the lowest states are too close to rank with confidence. The results here are for one of them, which is antiferromagnetic, with no net moment. Spins are parallel out to 3.93 Å, and opposed in half of the Mn1–Mn2 pairs at 4.12 Å and in all of the Mn2–Mn2 pairs at 4.14 Å. That leaves out the Mn atoms with smaller moments. The moments within atomic spheres, whose radii are about 0.4 of each atom's shortest bond and so grow with it, are Mn1 ±0.65; Mn2 ±0.51 and ±0.31 μB. DFT often gives a metal weak moments that the real one lacks, so these may not be real.", "This is the lowest state found from 33 collinear starts. On the structure relaxed from parallel spins, rougher runs with fewer k-points give the states these energies in meV per magnetic atom, by the share of pairs that are opposed: this order (2/3 of Mn2–Mn2 at 2.32 Å and none of Mn1–Mn1 at 3.92 Å), −2.0; no moments, 0. With each relaxed and with the full k-points, this state lies 3.0 meV per magnetic atom below the state without moments. The atoms that count as magnetic here are 3/4 of the Mn.", "This order strains the crystal by up to 0.2% and shifts atoms by up to 0.01 Å, which is averaged out in the structure above.", "Band gap (rev-vdW-DF2): none, so it is a metal. The density of states at the Fermi level, averaged over about 0.1 eV, is 1.39 per eV per atom."]}, "run_times": {"this_calculation": ["VASP, rev-vdW-DF2 single point, 35 runs (12 atoms): from 81 s (196 k-points, light settings) to 21 min (500 k-points, spin-polarised) on 16 vCPUs, summing to 5.9 h.", "VASP, rev-vdW-DF2 single point, 7 runs (24 atoms, spin-polarised): from 22 min (96 k-points, light settings) to 78 min (160 k-points) on 32 vCPUs, summing to 4.5 h.", "The learned potential PET-OMat, finite-difference Hessian to precondition DFT's relaxation, 7 runs: from 8 s (12 atoms) to 11 s (24 atoms) on 4 vCPUs, summing to 66 s.", "VASP, rev-vdW-DF2 relaxation, 5 runs (12 atoms): from 7.1 min (196 k-points, 4 steps) to 40 min (144 k-points, spin-polarised, 9 steps) on 16 vCPUs, summing to 2.4 h.", "VASP, rev-vdW-DF2 relaxation, 2 runs (24 atoms, spin-polarised): 3.4 h (72 k-points, 8 steps) and 3.7 h (60 k-points, 9 steps) on 32 vCPUs.", "VASP, rev-vdW-DF2 single point with band energies (24 atoms, 160 k-points, bands at 102 k-points, spin-polarised): 74 min on 32 vCPUs (AMD EPYC).", "Together these used 540 vCPU-hours."]}}